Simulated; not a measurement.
{"formula": "Rh2CuSn", "space_group": "Fm-3m", "property": "relaxed structure and ground state", "method": {"name": "PBE", "program": "dft", "in_general": "The crystal is relaxed with density functional theory in a plane-wave PAW code, using PBE, a GGA functional, with spin. DFT starts from a learned potential's guess (PET-MAD or PET-OMat) where that lies near the starting structure, and from the starting structure too where the guess goes far. A few collinear magnetic orders are tried wherever a moment survives, and the relaxation keeps the starting symmetry unless such an order lowers it. All this is at 0 K, for perfectly ordered crystals, without zero-point energy, spin–orbit coupling, a Hubbard U or long-range dispersion forces."}, "structure": {"cell": {"a": 6.215}, "sites": [["Rh", "8c", 0.25, 0.25, 0.25], ["Cu", "4a", 0, 0, 0], ["Sn", "4b", 0.5, 0.5, 0.5]], "relaxed_in": "PBE", "starting_structure": "a measured one from the Crystallography Open Database", "before_relaxation": {"space_group": "Fm-3m", "cell": {"a": 6.146}, "sites": [["Rh", "8c", 0.25, 0.25, 0.25], ["Cu", "4a", 0, 0, 0], ["Sn", "4b", 0.5, 0.5, 0.5]]}}, "values": {"volume_Å3_per_atom": 15.0, "density_g_per_cm3": 10.74, "formation_energy_eV_per_atom": -0.33, "band_gap_eV": 0.0, "magnetic_order": "none"}, "measured": ["Measured at an unlisted temperature: a = 6.146 Å (Suits, Solid State Communications 18, 423, 1976; COD 1525353). The relaxed volume is 3.4% larger."], "notes_on_the_results": {"notes": ["Relaxed Rh₂CuSn: space group Fm-3m, 4 atoms in the primitive cell, 15.00 Å³ per atom, 10.74 g/cm³", "Neighbours: Rh has 4 Cu at 2.69 Å, 4 Sn at 2.69 Å and 6 Rh at 3.11 Å. Cu has 8 Rh at 2.69 Å and 6 Sn at 3.11 Å. Sn has 8 Rh at 2.69 Å and 6 Cu at 3.11 Å.", "Formation energy: −0.330 eV per atom, from fcc Rh (space group Fm-3m), fcc Cu (space group Fm-3m) and grey Sn (space group Fd-3m).", "Magnetism: no moments. No lower state came from starting with parallel spins.", "Band gap (PBE): none, so it is a metal. The density of states at the Fermi level, averaged over about 0.1 eV, is 0.43 per eV per atom."]}, "run_times": {"this_calculation": ["PBE single point, 4 runs (4 atoms): from 4 s (8×8×8 k-mesh, light settings) to 5 s (8×8×8 k-mesh, spin-polarised, light settings) on 4 vCPUs (Intel Xeon), summing to 19 s.", "PBE relaxation, 2 runs (4 atoms): 5 s (9×9×9 k-mesh, 5 steps) and 12 s (15×15×15 k-mesh, 4 steps) on 4 vCPUs (Intel Xeon).", "PBE single point with band energies (4 atoms, 9×9×9 k-mesh, bands at 132 k-points): 6 s on 4 vCPUs (Intel Xeon).", "Together these used 2.8 vCPU-minutes."]}}